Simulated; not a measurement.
{"formula": "Zr6GeTe2", "space_group": "P-62m", "property": "relaxed structure and formation energy", "method": {"name": "r²SCAN", "program": "dft", "known_error": "On compounds other than oxides and halides in our tests, it missed measured formation enthalpies by 0.06 eV per atom and volumes by 1.6% on average. Its competing phases and elements may have used any of our builds. Put on one zero, their energies agreed within 0.13 meV per atom in nine of ten, but about one magnetic run in fifty ended in another state."}, "notes": ["A learned potential took the relaxation's first steps, and DFT finished it. No distortion of lower symmetry was looked for, except any that an order of spins or orbitals brings, so the crystal may be unstable against one.", "The values with spin–orbit coupling rest on a further run, with no atom moved and the spins started along c. All the others leave it out.", "The hull is built from a list of measured and predicted phases of these elements, in the same method. Most of those were relaxed by a learned potential and then loosely by DFT, which in a few left the potential's cell as it was.", "In our tests the cohesive energies of 22 transition metals missed by 0.4 eV per atom on average, and a compound carries its elements' errors in proportion.", "The states at the Fermi level are averaged over about 0.1 eV.", "A label such as Zr1 counts that element's sites, in the structure's order.", "Our list of phases has no other structure of this formula, so none was compared."], "caution": "Some of these results are doubtful; see the notes after them.", "values": {"formation_energy_eV_per_atom": -0.725, "energy_above_hull_meV_per_atom": 38, "cohesive_energy_eV_per_atom": 5.45, "band_gap_eV": 0.0, "states_at_fermi_level_per_eV_per_atom": 0.7, "unenhanced_sommerfeld_coefficient_mJ_per_K2_per_mol_of_atoms": 1.64, "density_g_per_cm3": 7.42, "volume_Å3_per_atom": 21.75, "magnetic_order": "ferromagnetic", "kind_of_order_is_decided_in_this_method": true, "net_moment_μB_per_formula_unit": 1.18, "formation_energy_with_spin_orbit_eV_per_atom": -0.721, "band_gap_with_spin_orbit_eV": 0.0, "states_at_fermi_level_with_spin_orbit_per_eV_per_atom": 0.72, "dimensions_of_bonding": 3, "is_polar": false, "nearest_neighbours_Å": {"Zr–Ge": 2.71, "Zr–Te": 2.93}, "neighbours": {"Zr1": "4 Te at 3.03 Å, 1 Ge at 3.07 Å and 6 Zr (2 at 3.30 and 4 at 3.32 Å)", "Zr2": "2 Ge at 2.71 Å, 2 Te at 2.93 Å and 8 Zr (2 at 3.25, 2 at 3.30 and 4 at 3.32 Å)", "Ge": "9 Zr (6 at 2.71 and 3 at 3.07 Å) [tricapped trigonal prism]", "Te": "9 Zr (3 at 2.93 and 6 at 3.03 Å)"}, "shortest_distances_of_other_pairs_Å": {"Ge–Ge": 3.9}, "lowest_mixture_of_other_formulas": [{"formula": "Zr5Ge2Te", "space_group": "I4/mcm", "share_of_atoms": 0.444, "formation_energy_eV_per_atom": -0.873, "structure_is_by_analogy": true}, {"formula": "Zr3Te", "space_group": "I-4", "share_of_atoms": 0.413, "formation_energy_eV_per_atom": -0.577, "structure_is_from": "the Materials Project"}, {"formula": "Zr5Te4", "space_group": "I4/m", "share_of_atoms": 0.143, "formation_energy_eV_per_atom": -0.961, "structure_is_from": "the Materials Project"}], "energy_above_that_mixture_meV_per_atom": 38}, "structure": {"cell": {"a": 7.612, "c": 3.901}, "sites": [["Zr", "3f", 0.4036, 0, 0], ["Zr", "3g", 0.7536, 0, 0.5], ["Ge", "1a", 0, 0, 0], ["Te", "2d", "1/3", "2/3", 0.5]], "relaxed_in": "r²SCAN", "before_relaxation": {"source": "a guess, made by putting other elements into another crystal's structure, and relaxing or resizing it with learned potentials", "space_group": "P-62m", "cell": {"a": 7.647, "c": 3.87}, "sites": [["Zr", "3f", 0.3937, 0, 0], ["Zr", "3g", 0.7529, 0, 0.5], ["Ge", "1a", 0, 0, 0], ["Te", "2d", "1/3", "2/3", 0.5]]}}, "notes_on_the_results": {"notes": ["Through its 4 Te, Zr1 shares edges with 8 Zr, and corners with 16 Zr (Zr–Te–Zr 68 to 140°). Through its 2 Te, Zr2 shares edges with 2 Zr, and corners with 12 Zr (Zr–Te–Zr 68 to 140°). That count leaves out Ge.", "The formation energy is relative to ω-Zr (lower in r²SCAN than its usual form), diamond Ge and trigonal Te.", "The relaxed crystal is itself among the listed phases, one built by analogy with a form of Zr₆MnTe₂.", "DFT often gives a metal weak moments that the real one lacks, so this one's may not be real."]}, "run_times": {"relaxation_and_ground_state": ["The learned potential PET-MAD, first guess at the structure, which DFT may not use (9 atoms): 11 s on 4 vCPUs (AMD EPYC).", "r²SCAN single point, 17 runs (9 atoms): from 11 s (225 k-points, light settings) to 49 s (637 k-points, spin-polarised) on 4 vCPUs (AMD EPYC), summing to 7.0 min.", "r²SCAN single point, 6 runs (18 atoms, spin-polarised, light settings): from 12 s (5×5×5 k-mesh) to 81 s (162 k-points) on 16 vCPUs (AMD EPYC), summing to 4.0 min.", "r²SCAN relaxation (9 atoms, 250 k-points, 6 steps): 34 s on 4 vCPUs (AMD EPYC).", "r²SCAN single point with band energies (9 atoms, 637 k-points, bands at 128 k-points, spin-polarised): 28 s on 16 vCPUs (AMD EPYC).", "r²SCAN single point with density of states (9 atoms, 128 k-points, 1,024-point k-mesh for the density of states, spin-polarised): 16 s on 16 vCPUs (AMD EPYC).", "r²SCAN+SOC single point with density of states (9 atoms, 128 k-points, 1,024-point k-mesh for the density of states): 53 s on 16 vCPUs (AMD EPYC).", "Together these used 2.0 vCPU-hours."]}}